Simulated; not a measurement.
{"formula": "La3Cu2Zn7", "space_group": "R-3m", "property": "electric field gradients and quadrupole couplings", "method": {"name": "r²SCAN", "program": "dft", "known_error": "In our tests on 74 crystals, 83 quadrupole couplings of various elements lay typically 10% from the measured ones, and within 25% four times in five, though small ones can be far off."}, "notes": ["The gradients are for atoms at rest. Vzz is the tensor's principal value of largest size. A coupling is the size of eQVzz/h, for the isotope's tabulated quadrupole moment Q (Stone, IAEA, INDC(NDS)-0833, 2021). A site's number counts its element's sites in the structure's order."], "caution": "Some of these results are doubtful; see the notes after them.", "structure": {"cell": {"a": 5.471, "c": 26.184}, "sites": [["La", "3a", 0, 0, 0], ["La", "6c", 0, 0, 0.1471], ["Cu", "6c", 0, 0, 0.334], ["Zn", "3b", 0, 0, 0.5], ["Zn", "18h", 0.1673, 0.8327, 0.2562]], "relaxed_in": "r²SCAN", "starting_structure": "a calculated one from the Alexandria database"}, "values": {"sites": {"La1": {"Vzz_1e21_V_per_m2": 8.89, "asymmetry": 0.0, "isotope": "139La", "quadrupole_coupling_size_MHz": 44.3, "highest_NQR_line_MHz": 9.48}, "La2": {"Vzz_1e21_V_per_m2": -9.02, "asymmetry": 0.0, "isotope": "139La", "quadrupole_coupling_size_MHz": 44.9, "highest_NQR_line_MHz": 9.63}, "Cu": {"Vzz_1e21_V_per_m2": -1.93, "asymmetry": 0.0, "Vzz_axis": "along c", "isotope": "63Cu", "quadrupole_coupling_size_MHz": 10.3, "highest_NQR_line_MHz": 5.14}, "Zn1": {"Vzz_1e21_V_per_m2": 2.67, "asymmetry": 0.0, "isotope": "67Zn", "quadrupole_coupling_size_MHz": 7.88, "highest_NQR_line_MHz": 2.36}, "Zn2": {"Vzz_1e21_V_per_m2": -1.79, "asymmetry": 0.63, "isotope": "67Zn", "quadrupole_coupling_size_MHz": 5.29, "highest_NQR_line_MHz": 1.49}}}, "ground_state": {"method": "r²SCAN", "program": "dft", "energy_above_hull_meV_per_atom": 57, "magnetic_order": "none"}, "notes_on_the_results": {"notes": ["By Löwdin's projections, Cu's d orbitals hold 9.78 electrons, and dxy + dx²−y² − (dxz + dyz)/2 − dz² is 0.00, with z along the axis of Vzz. These counts move charge from anions to cations, so they compare only between sites with like neighbours, and to about 0.03 electron. A positive imbalance makes Vzz more positive, but uneven p orbitals, which aren't counted, often outweigh it.", "At La1, La2, Zn1 and Zn2, a coarser mesh of k-points may change the gradient by up to a quarter, or by 0.04 × 10²¹ V/m² where it is small."]}, "run_times": {"this_property": ["r²SCAN single point with electric field gradients (12 atoms, 864 k-points): 12 s on 16 vCPUs (AMD EPYC).", "r²SCAN single point with electric field gradients (12 atoms, 500 k-points): 37 s on 4 vCPUs (AMD EPYC).", "r²SCAN single point (12 atoms, 500 k-points): 37 s on 4 vCPUs (AMD EPYC).", "Together these used 8.1 vCPU-minutes."]}}